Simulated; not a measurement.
{"material": "amorphous Si₆₉N₁₆H₁₅ at 2.211 g/cm³", "family": "covalent amorphous films", "design": {"base": "Si", "second": "H", "second_percent": 15, "third": "N", "third_percent": 16, "fourth": null, "fourth_percent": 0, "packing": 92}, "nominal_atomic_percent": {"H": 15.0, "N": 16.0, "Si": 69.0}, "method": "One cell of this glass, which learned potentials quenched from the melt and DFT then relaxed. One cell's values scatter about the glass's. Springs hindered gas molecules from forming while it was hot, and where there is Si they also hinder any O from bonding to C or H. The density is an input. So fast a quench leaves far more dangling bonds than a real film has, and the composition may really crystallise or unmix. VASP then calculated the cells in r²SCAN+rVV10 at one k-point, without spin. A learned potential proposes how the ions follow a strain or a field, and directions in which it slides are pinned. That can leave one cell's modulus a fifth too high. The moduli are Voigt's averages, an upper bound. Neighbours are counted within 0.4 Å of the sum of their covalent radii but not across four-membered rings, and their means are over the atoms other than hydrogen. The mean bond length averages each kind of bond's median, and leaves out bonds to hydrogen. The formation energy is from the elements' crystals and molecules, with no correction. The electrons' responses are plain r²SCAN's. The spectrum is of independent electrons on a finer mesh, with the empty bands raised by HSE06's shift. The index is at 633 nm, from ε∞ in a finite field, with that spectrum's dispersion.", "check_against_measurements": {"summary": "Against measurements on deposited films, at their measured densities, this method's mean error, and its root-mean-square error in a change, were: Young's modulus 15% high and 31% (9 cases, and 4 with no value); index 31% high and 76% (10 cases, and 7 with no value); dielectric constant κ 4% low and 23% (13 cases, and 1 with no value). Over amorphous materials of all sorts, they were 1% high and 2% for 50 bond lengths, and 1% high and 13% for 53 coordination numbers. The index did no better than predicting no change. No formation energy or thermal conductivity was compared.", "properties": {"Young's modulus": {"bar": "missed, with an error in a change of 31%, against a bar of 22% and 143% for predicting no change", "least_change_taken_as_resolved": "37%"}, "dielectric constant κ": {"bar": "missed, with an error in a change of 23%, against a bar of 15% and 40% for predicting no change", "least_change_taken_as_resolved": "27%"}, "mean bond length": {"bar": "missed, with an error in a change of 2.7% among films, against a bar of 2% and 22% for predicting no change", "least_change_taken_as_resolved": "4%"}, "mean coordination number": {"bar": "missed, with an error in a change of 13% (15% among films), against a bar of 10% and 69% for predicting no change", "least_change_taken_as_resolved": "17%"}}, "failed": {"refractive index": "an error in a change of 76%, against a bar of 3.5% and 18% for predicting no change"}}, "atoms_in_the_cell": {"H": 17, "N": 17, "Si": 76}, "density_g_per_cm3": 2.211, "youngs_modulus_gpa": 106.233, "mean_coordination": 3.796, "mean_bond_length_angstrom": 2.19, "formation_energy_ev_per_atom": -0.07, "pressure_gpa": -1.473, "static_dielectric_constant": 14.712, "refractive_index": 3.535, "bulk_modulus_gpa": 68.049, "shear_modulus_gpa": 42.842, "electronic_dielectric_constant": 10.857, "hse06_gap_between_levels_at_gamma_ev": 0.546, "failures": [], "structure_from_the_learned_potential": {"cubic_cell_side_angstrom": 12.153, "positions_angstrom": {"H": [[11.586, 8.697, 8.876], [1.511, 6.276, 8.554], [11.06, 10.068, 10.36], [4.624, 8.631, 11.617], [0.375, 1.035, 10.518], [9.908, 11.727, 7.678], [5.896, 8.548, 9.174], [10.981, 1.208, 6.443], [5.612, 0.733, 10.829], [10.918, 6.801, 2.481], [8.345, 2.281, 6.827], [10.881, 11.276, 5.45], [0.202, 10.518, 12.011], [10.152, 11.774, 10.535], [6.545, 12.148, 8.043], [10.382, 5.372, 0.503], [6.499, 2.398, 9.407]], "N": [[1.103, 4.4, 4.416], [2.289, 9.07, 0.645], [1.308, 3.07, 9.129], [1.964, 6.85, 2.86], [7.39, 4.411, 8.03], [0.593, 2.128, 2.72], [1.721, 11.906, 1.364], [0.372, 6.929, 0.546], [3.908, 11.133, 11.73], [9.751, 4.593, 6.661], [4.327, 0.915, 1.769], [2.622, 4.241, 1.808], [0.039, 4.63, 2.054], [10.498, 3.251, 4.081], [0.44, 9.312, 2.238], [10.428, 2.482, 1.2], [0.665, 3.191, 12.0]], "Si": [[3.411, 9.478, 11.554], [9.191, 11.857, 11.67], [4.925, 9.963, 6.483], [8.219, 6.374, 1.593], [10.9, 11.732, 3.74], [5.058, 2.301, 0.952], [10.264, 6.058, 7.623], [1.72, 10.174, 7.399], [5.105, 11.725, 8.121], [1.115, 10.331, 0.999], [2.562, 11.689, 4.338], [5.067, 5.925, 0.44], [12.048, 3.033, 1.375], [9.529, 2.662, 2.707], [1.772, 7.102, 9.783], [11.859, 7.099, 6.23], [6.325, 3.876, 9.317], [4.697, 6.255, 7.553], [0.921, 0.417, 2.831], [5.201, 11.486, 10.537], [3.214, 0.276, 0.556], [10.412, 8.942, 11.065], [6.779, 11.225, 3.121], [6.977, 5.961, 7.269], [1.513, 5.081, 2.84], [7.839, 4.139, 2.195], [1.331, 7.926, 1.598], [11.397, 5.945, 1.381], [1.265, 5.144, 6.025], [4.694, 4.046, 4.431], [5.012, 1.828, 5.254], [7.015, 6.254, 4.934], [4.742, 8.437, 8.233], [8.882, 3.543, 7.774], [5.53, 7.727, 3.816], [11.972, 7.163, 11.034], [10.19, 10.592, 6.753], [4.673, 0.289, 3.38], [7.083, 3.963, 4.347], [3.811, 1.317, 7.295], [2.272, 3.889, 0.103], [3.519, 2.168, 11.342], [9.053, 6.465, 3.806], [0.178, 1.81, 6.27], [3.023, 2.739, 9.051], [3.494, 5.717, 5.667], [10.343, 8.127, 4.637], [7.438, 1.844, 5.355], [3.134, 7.457, 4.144], [7.244, 2.869, 0.409], [4.173, 4.71, 9.167], [9.589, 9.908, 0.957], [6.264, 7.631, 1.616], [6.782, 4.822, 11.371], [8.319, 8.474, 10.135], [9.541, 4.454, 4.925], [10.988, 9.589, 2.881], [2.784, 9.127, 9.273], [0.322, 3.639, 7.747], [11.855, 9.107, 7.471], [10.4, 5.576, 10.071], [6.604, 9.619, 4.863], [4.363, 4.255, 2.075], [0.269, 2.519, 10.413], [8.633, 0.61, 3.622], [7.275, 10.471, 11.104], [7.215, 9.783, 1.198], [9.37, 2.076, 11.967], [10.222, 3.217, 9.908], [8.455, 7.658, 7.871], [0.095, 2.952, 4.221], [1.922, 0.235, 6.517], [3.227, 5.712, 11.061], [8.487, 6.405, 11.304], [2.821, 9.558, 5.372], [8.629, 9.093, 5.983]]}}, "structure_relaxed_by_dft": {"cubic_cell_side_angstrom": 12.153, "positions_angstrom": {"H": [[11.6, 8.708, 8.85], [1.542, 6.283, 8.539], [11.154, 10.115, 10.351], [4.602, 8.599, 11.598], [0.366, 0.991, 10.559], [9.867, 11.649, 7.692], [5.887, 8.531, 9.179], [11.071, 1.116, 6.414], [5.643, 0.764, 10.825], [10.91, 6.872, 2.444], [8.65, 2.093, 7.483], [10.835, 11.242, 5.48], [0.149, 10.581, 12.04], [10.119, 11.757, 10.475], [6.632, 12.074, 8.046], [10.364, 5.394, 0.475], [6.411, 2.409, 9.501]], "N": [[1.089, 4.399, 4.382], [2.267, 9.091, 0.593], [1.324, 3.009, 9.124], [1.963, 6.869, 2.845], [7.379, 4.351, 8.087], [0.605, 2.128, 2.684], [1.766, 11.894, 1.378], [0.37, 6.937, 0.527], [3.927, 11.143, 11.706], [9.758, 4.469, 6.797], [4.362, 0.939, 1.763], [2.531, 4.271, 1.705], [12.143, 4.647, 2.045], [10.535, 3.175, 4.063], [0.44, 9.313, 2.225], [10.419, 2.513, 1.175], [0.64, 3.205, 11.965]], "Si": [[3.414, 9.486, 11.514], [9.198, 11.865, 11.642], [4.951, 9.988, 6.487], [8.262, 6.392, 1.617], [10.823, 11.699, 3.65], [5.05, 2.344, 0.924], [10.285, 6.0, 7.653], [1.746, 10.232, 7.364], [5.165, 11.736, 8.127], [1.104, 10.347, 0.987], [2.649, 11.782, 4.37], [5.04, 5.962, 0.506], [12.041, 3.057, 1.346], [9.531, 2.678, 2.682], [1.78, 7.136, 9.75], [11.855, 7.061, 6.237], [6.289, 3.895, 9.377], [4.701, 6.233, 7.523], [0.986, 0.438, 2.84], [5.239, 11.513, 10.539], [3.246, 0.284, 0.556], [10.464, 8.988, 11.018], [6.802, 11.268, 3.124], [6.986, 5.882, 7.28], [1.483, 5.09, 2.81], [7.826, 4.178, 2.129], [1.338, 7.934, 1.57], [11.371, 5.969, 1.37], [1.25, 5.109, 6.016], [4.263, 3.95, 4.352], [5.191, 1.976, 5.26], [6.951, 6.144, 4.956], [4.752, 8.422, 8.212], [8.902, 3.478, 7.969], [5.544, 7.734, 3.877], [11.989, 7.186, 11.014], [10.175, 10.54, 6.742], [4.739, 0.379, 3.397], [6.559, 4.066, 4.016], [3.947, 1.391, 7.325], [2.23, 3.917, 0.017], [3.509, 2.173, 11.344], [8.992, 6.188, 3.925], [0.222, 1.821, 6.267], [3.053, 2.75, 9.068], [3.439, 5.749, 5.665], [10.317, 7.942, 4.614], [7.648, 2.291, 5.166], [3.123, 7.489, 4.139], [7.228, 2.876, 0.358], [4.152, 4.747, 9.184], [9.595, 9.899, 0.942], [6.282, 7.638, 1.677], [6.754, 4.882, 11.403], [8.355, 8.49, 10.116], [9.437, 4.087, 5.113], [10.972, 9.499, 2.872], [2.792, 9.157, 9.231], [0.314, 3.651, 7.773], [11.889, 9.095, 7.439], [10.42, 5.615, 10.108], [6.627, 9.639, 4.865], [4.246, 4.248, 2.043], [0.263, 2.475, 10.404], [8.611, 0.674, 3.578], [7.275, 10.465, 11.116], [7.212, 9.794, 1.22], [9.356, 2.093, 11.953], [10.247, 3.267, 9.984], [8.456, 7.6, 7.848], [0.118, 2.928, 4.197], [2.027, 0.329, 6.543], [3.219, 5.769, 11.058], [8.491, 6.431, 11.315], [2.853, 9.615, 5.338], [8.643, 9.016, 5.944]]}}, "run_times": ["melt and quenches on learned NEPs in LAMMPS, and an anneal on PET-MAD-S 1.6, 6 runs (109 to 110 atoms): 3,709 to 5,559 s each on 4 vCPUs (AMD EPYC).", "r²SCAN+rVV10 relaxation in VASP, 6 runs (109 to 110 atoms): 346 to 2,165 s each on 16 vCPUs (AMD EPYC, Intel Xeon).", "r²SCAN response to a field in VASP, 3 runs (109 to 110 atoms): 941 to 2,934 s each on 16 vCPUs (AMD EPYC, Intel Xeon).", "r²SCAN+rVV10 force constants in VASP, 3 runs (109 to 110 atoms): 469 to 869 s each on 16 vCPUs (AMD EPYC, Intel Xeon).", "r²SCAN+rVV10 elastic constants in VASP, 6 runs (109 to 110 atoms): 1,008 to 1,402 s each on 16 vCPUs (AMD EPYC).", "HSE06 levels in VASP, 4 runs (109 to 110 atoms): 116 to 123 s each on 16 vCPUs (AMD EPYC, Intel Xeon).", "r²SCAN optical spectrum in VASP, 4 runs (109 to 110 atoms): 347 to 648 s each on 16 vCPUs (AMD EPYC, Intel Xeon).", "r²SCAN response to a field in VASP, with no result: 108 s on 16 vCPUs (AMD EPYC)."]}